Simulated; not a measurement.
{"material": "amorphous SiO₂/largely crystalline HfO₂ with an oxide layer of 50% Ga and 50% Ta", "family": "dipole layers between amorphous silica and largely crystalline hafnia", "design": {"dopant": "Ta", "codopant": "Ga", "share": 50}, "added_cations_1e14_per_cm2": {"Ga": 3.63, "Ta": 3.63}, "method": "Learned potentials made this structure. NEP89 quenched the two films, and PET-MAD relaxed them, and then, with every mass set to 25 u, melted the middle of the stack at 5000 K, held it at 3200 K for 4.5 ps, cooled it to 1400 K in 9 ps and then to 100 K, and relaxed it. r²SCAN at 500 eV (PAW, Γ point, dipole correction) then relaxed it for up to 12 steps, towards 0.12 eV/Å. Atoms tagged 0 stayed where the potentials put them, and those tagged 2 moved as one body. The undoped stacks' and crystalline oxides' values were calculated beforehand in the DFT code, with the same PAW files. A threshold shift is the vacuum step of a blank, which is the same stack with a layer of HfO₂, less this stack's.", "check_against_measurements": "This method missed its check: for six elements, differences between mean shifts were 0.32 V off, where 0.25 was allowed and predicting no change gives 0.44. That supports a large change's direction, and not its size. The other quantities are unchecked. No measured shift was compared for Ga.", "limits": "There is no silicon channel, gate metal or fixed charge, and the layer was put at the interface by hand. The potentials have no explicit long-range electrostatics. PET-MAD's energies favour large dipoles more than r²SCAN's do, so it probably exaggerates differences between layers. The slab's free faces can set its gap. The melt's height is fixed by an assumed volume for each oxide, which the added thickness mostly repeats.", "note": "This is one small glass. Its step scatters from glass to glass by 0.6 to 1.2 V, depending on the layer, so only the mean of many is a prediction. A state's shares are as the DFT code divides it among the atoms, and another division would give other shares.", "zero_of_the_shifts": "The blank only adds HfO₂ to HfO₂, which should shift nothing, yet its vacuum step lies 0.26 ± 0.05 V from that of the stack with no layer, for an unknown cause. So the zero of these shifts is unsure by about that much, and those from the blank were mostly more negative than the measured ones.", "threshold_shift_of_all_cells_V": {"mean": 0.022, "standard_error": 0.058, "cells": 127, "mean_from_the_stack_with_no_layer": 0.29}, "r2SCAN": {"vacuum_step_hafnia_less_silica_eV": -1.427, "slab_gap_eV": 3.645, "highest_filled_state_shares": {"O": 0.95, "Si": 0.01, "Hf": 0.03, "Ta": 0.0, "Ga": 0.01}, "lowest_empty_state_shares": {"O": 0.36, "Si": 0.01, "Hf": 0.08, "Ta": 0.51, "Ga": 0.04}, "threshold_shift_V": -0.198, "largest_force_left_eV_per_angstrom": 0.03, "dopants": {"Ga": {"effective_coordination_number": 3.94, "oxygen_bond_angstrom": 1.865, "share_of_its_oxygens_on_Si": 0.31, "share_of_its_oxygens_on_Hf": 0.38}, "Ta": {"effective_coordination_number": 5.07, "oxygen_bond_angstrom": 1.953, "share_of_its_oxygens_on_Si": 0.1, "share_of_its_oxygens_on_Hf": 0.67}}, "Si_O_Si_bridges": 42, "oxygens_on_one_Si": 12, "O_O_bonds": 0}, "structure_from_the_learned_potentials": {"cell_angstrom": [10.5, 10.5, 29.0], "elements": "O Si O O O O O O O O O O O Si Si Si O O Si Si O O O O Si Si O Si Si O Si O Si O O O O Si O Si Si O O O Si O O O O O Si O O O O O O O Si O Si O Si O O Si Si Si Si O O O O Hf O O O Hf O O O Hf O O Hf O O Hf Hf O O Hf O O O O Hf O O O O Hf Hf O Hf O Hf Hf O Hf O O O Hf O O Hf O O Hf O O O Hf Hf O Hf O O O O Hf Hf O O Hf O O O O O Hf O O O Ta O O O O O Ga O Ga Ta O O Ga O O O Ta Ta O O O O Ga", "tags": "100110001110111100110010000011100110110001111101011010011110000111001100121121222111221122211111122121222221211212221121221121112212211221112221111111111111111111111111", "positions_angstrom": [[5.656, 8.726, 12.96], [8.002, 7.991, 5.976], [7.133, 3.147, 7.347], [7.975, 6.51, 9.357], [0.582, 4.364, 9.482], [8.863, 3.274, 5.439], [6.727, 7.056, 5.59], [1.797, 2.548, 8.426], [5.516, 3.699, 18.938], [4.742, 5.494, 12.663], [1.094, 6.684, 10.284], [3.029, 1.208, 6.512], [9.466, 8.063, 12.55], [5.138, 9.994, 12.144], [0.993, 5.265, 14.141], [3.207, 5.64, 12.232], [7.755, 9.486, 5.314], [6.931, 1.698, 5.09], [6.003, 4.754, 11.963], [1.964, 7.887, 10.909], [6.109, 5.636, 7.722], [7.339, 0.576, 7.451], [10.424, 2.042, 10.469], [2.779, 5.827, 8.328], [5.842, 5.8, 6.135], [6.678, 1.872, 8.218], [9.803, 2.257, 7.895], [6.895, 0.259, 5.892], [4.453, 8.854, 9.374], [10.19, 2.453, 13.17], [9.423, 1.517, 16.476], [10.271, 7.116, 8.107], [10.006, 3.238, 6.576], [1.006, 9.124, 11.25], [5.634, 3.188, 11.683], [5.298, 10.439, 5.894], [6.066, 5.369, 10.459], [6.671, 2.01, 11.368], [10.113, 4.796, 7.022], [2.876, 5.554, 6.728], [8.895, 7.682, 8.766], [6.982, 1.859, 9.786], [8.14, 2.424, 11.968], [4.975, 9.802, 10.558], [9.867, 9.112, 11.4], [9.437, 0.117, 11.843], [8.03, 8.326, 7.561], [2.9, 4.936, 10.797], [1.516, 6.285, 6.143], [3.76, 0.684, 18.293], [9.65, 1.712, 11.865], [4.183, 9.732, 8.06], [6.183, 0.729, 12.197], [0.881, 2.665, 5.927], [4.234, 6.1, 6.004], [9.222, 8.741, 9.951], [2.75, 7.218, 12.189], [3.022, 8.289, 9.791], [1.833, 5.396, 9.635], [3.01, 3.944, 6.535], [10.464, 6.344, 6.684], [6.355, 4.455, 5.32], [4.367, 0.51, 7.098], [10.171, 5.167, 13.275], [3.667, 10.364, 12.817], [6.382, 6.289, 9.183], [2.219, 2.569, 6.846], [7.271, 3.165, 5.734], [0.35, 2.784, 9.118], [5.516, 7.657, 9.197], [9.401, 7.14, 5.677], [5.075, 1.674, 8.0], [8.35, 9.662, 19.112], [9.179, 10.101, 23.482], [2.508, 3.26, 17.526], [0.366, 7.339, 20.216], [5.679, 8.637, 22.088], [9.389, 5.837, 19.748], [2.179, 0.86, 21.902], [2.18, 3.386, 22.09], [7.43, 0.894, 23.858], [4.434, 4.34, 17.25], [4.505, 2.71, 15.992], [7.256, 8.474, 17.093], [7.428, 7.519, 22.378], [3.928, 6.145, 23.849], [3.594, 5.932, 16.345], [2.069, 3.284, 19.54], [2.18, 10.102, 23.483], [3.93, 8.953, 23.909], [9.177, 0.855, 21.899], [5.42, 1.286, 19.729], [7.438, 1.952, 20.141], [8.733, 2.64, 15.553], [3.489, 4.991, 19.123], [7.377, 7.221, 20.326], [5.587, 5.621, 19.888], [3.93, 0.895, 23.853], [2.18, 8.635, 22.091], [5.46, 9.865, 19.594], [5.68, 6.111, 21.897], [2.176, 6.575, 19.632], [3.929, 2.27, 22.382], [9.179, 3.38, 22.093], [5.679, 4.854, 23.478], [7.426, 3.705, 23.908], [3.928, 7.521, 22.38], [7.521, 3.404, 18.33], [7.428, 8.953, 23.905], [9.356, 8.944, 17.305], [3.747, 2.319, 20.306], [0.43, 3.702, 23.908], [7.563, 4.768, 19.856], [5.68, 10.104, 23.482], [9.181, 8.632, 22.09], [0.426, 6.143, 23.858], [9.341, 0.838, 19.75], [1.146, 6.224, 17.505], [9.183, 6.104, 21.897], [1.982, 10.053, 17.844], [2.174, 6.109, 21.899], [3.93, 3.704, 23.908], [9.4, 4.347, 18.213], [8.808, 3.843, 13.87], [0.429, 7.515, 22.383], [3.342, 8.461, 15.064], [6.673, 8.507, 18.998], [0.835, 9.61, 14.024], [0.43, 8.952, 23.91], [7.429, 6.146, 23.85], [6.224, 1.525, 17.782], [2.179, 4.853, 23.481], [7.428, 2.267, 22.384], [0.548, 1.529, 16.64], [5.928, 6.636, 18.192], [0.43, 2.267, 22.382], [5.679, 3.387, 22.088], [5.466, 10.182, 15.526], [4.04, 7.139, 20.312], [0.478, 2.126, 20.152], [5.682, 0.861, 21.901], [9.179, 4.852, 23.482], [0.427, 0.892, 23.854], [2.763, 8.174, 18.124], [6.132, 6.996, 15.224], [4.792, 0.98, 16.653], [2.371, 4.908, 13.42], [8.892, 1.826, 18.03], [9.036, 7.841, 15.586], [8.963, 6.86, 18.018], [2.185, 1.782, 14.32], [1.749, 2.666, 15.879], [0.904, 4.882, 19.853], [5.241, 8.509, 14.697], [2.444, 10.436, 14.249], [6.592, 4.641, 16.854], [7.263, 4.756, 12.972], [10.156, 8.147, 14.204], [2.906, 0.239, 16.13], [8.985, 0.013, 16.181], [1.06, 6.798, 14.787], [2.324, 7.321, 16.343], [7.386, 6.534, 16.461], [0.251, 10.195, 18.756], [0.904, 8.846, 16.593], [8.759, 5.34, 15.62], [0.835, 4.283, 15.481], [10.194, 5.253, 16.826]]}, "structure_after_r2SCAN": {"cell_angstrom": [10.5, 10.5, 29.0], "elements": "O Si O O O O O O O O O O O Si Si Si O O Si Si O O O O Si Si O Si Si O Si O Si O O O O Si O Si Si O O O Si O O O O O Si O O O O O O O Si O Si O Si O O Si Si Si Si O O O O Hf O O O Hf O O O Hf O O Hf O O Hf Hf O O Hf O O O O Hf O O O O Hf Hf O Hf O Hf Hf O Hf O O O Hf O O Hf O O Hf O O O Hf Hf O Hf O O O O Hf Hf O O Hf O O O O O Hf O O O Ta O O O O O Ga O Ga Ta O O Ga O O O Ta Ta O O O O Ga", "tags": "100110001110111100110010000011100110110001111101011010011110000111001100121121222111221122211111122121222221211212221121221121112212211221112221111111111111111111111111", "positions_angstrom": [[5.682, 8.756, 12.836], [8.002, 7.991, 5.976], [7.133, 3.147, 7.347], [7.992, 6.502, 9.362], [0.587, 4.386, 9.468], [8.863, 3.274, 5.439], [6.727, 7.056, 5.59], [1.797, 2.548, 8.426], [5.539, 3.735, 18.748], [4.737, 5.546, 12.647], [1.118, 6.732, 10.241], [3.029, 1.208, 6.512], [9.488, 8.097, 12.476], [5.194, 10.058, 12.057], [0.977, 5.301, 14.049], [3.2, 5.668, 12.219], [7.755, 9.486, 5.314], [6.931, 1.698, 5.09], [5.994, 4.805, 11.946], [1.978, 7.921, 10.897], [6.109, 5.636, 7.722], [7.339, 0.576, 7.451], [10.451, 2.079, 10.474], [2.779, 5.827, 8.328], [5.842, 5.8, 6.135], [6.678, 1.872, 8.218], [9.803, 2.257, 7.895], [6.895, 0.259, 5.892], [4.523, 8.886, 9.369], [10.201, 2.462, 13.177], [9.437, 1.546, 16.353], [10.271, 7.116, 8.107], [10.006, 3.238, 6.576], [1.016, 9.174, 11.173], [5.642, 3.234, 11.678], [5.298, 10.439, 5.894], [6.043, 5.397, 10.439], [6.694, 2.071, 11.361], [10.113, 4.796, 7.022], [2.876, 5.554, 6.728], [8.895, 7.682, 8.766], [6.996, 1.899, 9.782], [8.167, 2.496, 11.947], [5.117, 9.896, 10.464], [9.878, 9.16, 11.341], [9.428, 0.156, 11.796], [8.03, 8.326, 7.561], [2.895, 4.96, 10.79], [1.516, 6.285, 6.143], [3.766, 0.78, 18.136], [9.665, 1.746, 11.858], [4.183, 9.732, 8.06], [6.226, 0.794, 12.208], [0.881, 2.665, 5.927], [4.234, 6.1, 6.004], [9.216, 8.784, 9.906], [2.699, 7.233, 12.204], [3.124, 8.32, 9.874], [1.835, 5.417, 9.628], [3.01, 3.944, 6.535], [10.464, 6.344, 6.684], [6.355, 4.455, 5.32], [4.367, 0.51, 7.098], [10.185, 5.189, 13.144], [3.697, 10.411, 12.663], [6.397, 6.304, 9.169], [2.219, 2.569, 6.846], [7.271, 3.165, 5.734], [0.352, 2.804, 9.11], [5.571, 7.691, 9.162], [9.401, 7.14, 5.677], [5.075, 1.674, 8.0], [8.358, 9.687, 18.994], [9.204, 10.142, 23.319], [2.52, 3.306, 17.367], [0.385, 7.378, 20.053], [5.704, 8.678, 21.926], [9.393, 5.863, 19.606], [2.204, 0.901, 21.739], [2.205, 3.427, 21.927], [7.455, 0.935, 23.695], [4.449, 4.396, 17.087], [4.536, 2.772, 15.833], [7.269, 8.516, 16.976], [7.454, 7.56, 22.215], [3.953, 6.186, 23.687], [3.611, 6.002, 16.195], [2.086, 3.319, 19.389], [2.205, 10.144, 23.32], [3.956, 8.994, 23.747], [9.202, 0.896, 21.736], [5.444, 1.35, 19.563], [7.459, 2.002, 19.99], [8.706, 2.691, 15.491], [3.514, 5.034, 18.967], [7.417, 7.263, 20.165], [5.597, 5.645, 19.731], [3.955, 0.936, 23.69], [2.205, 8.676, 21.928], [5.464, 9.932, 19.416], [5.705, 6.152, 21.734], [2.19, 6.614, 19.473], [3.954, 2.311, 22.22], [9.204, 3.422, 21.931], [5.705, 4.895, 23.316], [7.451, 3.746, 23.745], [3.953, 7.562, 22.217], [7.551, 3.447, 18.134], [7.453, 8.994, 23.742], [9.373, 8.989, 17.19], [3.782, 2.389, 20.154], [0.456, 3.743, 23.745], [7.571, 4.803, 19.682], [5.705, 10.145, 23.319], [9.206, 8.673, 21.927], [0.452, 6.184, 23.695], [9.349, 0.864, 19.609], [1.194, 6.286, 17.388], [9.208, 6.145, 21.734], [1.988, 10.137, 17.688], [2.199, 6.15, 21.737], [3.955, 3.745, 23.745], [9.436, 4.372, 18.08], [8.814, 3.903, 13.805], [0.454, 7.556, 22.221], [3.35, 8.531, 14.91], [6.667, 8.551, 18.863], [0.859, 9.666, 13.907], [0.455, 8.993, 23.747], [7.454, 6.187, 23.687], [6.255, 1.564, 17.618], [2.204, 4.894, 23.318], [7.453, 2.308, 22.221], [0.569, 1.55, 16.504], [5.95, 6.666, 18.046], [0.455, 2.308, 22.219], [5.704, 3.428, 21.925], [5.48, 10.246, 15.359], [4.066, 7.187, 20.144], [0.505, 2.158, 19.994], [5.707, 0.902, 21.738], [9.205, 4.893, 23.319], [0.452, 0.933, 23.691], [2.811, 8.259, 17.949], [6.144, 7.058, 15.088], [4.806, 1.043, 16.496], [2.375, 4.908, 13.391], [8.919, 1.849, 17.903], [9.042, 7.882, 15.475], [9.003, 6.879, 17.854], [2.21, 1.821, 14.19], [1.743, 2.713, 15.731], [0.929, 4.919, 19.706], [5.25, 8.563, 14.568], [2.474, 10.477, 14.101], [6.611, 4.694, 16.676], [7.258, 4.824, 12.943], [10.183, 8.207, 14.12], [2.935, 0.283, 15.976], [9.006, 0.043, 16.052], [1.056, 6.836, 14.686], [2.35, 7.392, 16.209], [7.398, 6.586, 16.316], [0.258, 10.23, 18.611], [0.919, 8.904, 16.452], [8.786, 5.384, 15.495], [0.799, 4.326, 15.385], [10.209, 5.341, 16.725]]}, "run_times": ["melt and quench of 2 cells with the learned potential PET-MAD, 64 runs (168 atoms): 1,980 to 5,431 s each on 4 vCPUs (AMD EPYC, Intel Xeon).", "r²SCAN relaxation, 128 runs (168 atoms): 87 to 1,129 s each on 16 vCPUs (AMD EPYC, Intel Xeon).", "HSE06 single point, 4 runs (168 atoms): 411 to 964 s each on 16 vCPUs (AMD EPYC, Intel Xeon)."]}